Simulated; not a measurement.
{"property": "formation energy and charge levels of a defect in a 2D semiconductor or insulator", "host": "monolayer MoTe₂ (2H)", "formula": "MoTe2", "defect": "the atoms of N₂ on a site of Te", "symbol": "N₂_Te", "series": ["Groups on a site of Te, in monolayer MoTe₂, with what is put in changing", "Monolayers with N₂ on the site of an anion, with the host changing"], "method": "Plane-wave PAW DFT in our DFT code, on a free-standing monolayer that repeats only in its plane, with no symmetry and no vibrations. r²SCAN+rVV10 made 105 rough relaxations in a cell of 36 sites at one k-point, from different sites, remade bonds, random moves and net spins, and from the lowest neutral shapes among 120 relaxations in the learned potential PET-MAD and in another. r²SCAN+rVV10 relaxed the lowest few at each charge in the main cell of 108 sites at Γ, and HSE06, which has no dispersion here, relaxed the lowest few of those, and each charge's shape at the next. r²SCAN+rVV10 also tried HSE06's lowest. rev-vdW-DF2 relaxed only r²SCAN+rVV10's lowest, or failing that HSE06's. Each of these three functionals has its own lattice, which is held. Forces were brought under 0.025 eV/Å. The charges from −2 to +2 were tried. The screened hybrid is a single point on HSE06's structure. It is r²SCAN with a share of exact exchange that follows the sheet's calculated screening, from 5% at short range to 100% at long range. Spin–orbit coupling is only in the values that name it, which are single points with any moment along the normal. Each listed charge's lowest state in the main cell was tested by our DFT code's search for lower electronic states. A charged cell is corrected to a lone defect by our own form of the dielectric-slab correction (after Komsa and others, Phys. Rev. X 4, 031044), with r²SCAN+rVV10's static polarisabilities and the far atoms' potentials.", "lab_check_and_known_error": "This kind missed its lab check for levels, sites and ionisation energies, and passed it for the type of doping. The levels were measured by tunnelling in Mo and W dichalcogenides on substrates, while these sheets are free, and are themselves uncertain by 0.1 to 0.35 eV. With spin–orbit shifts added, HSE06's one-electron levels missed 21 measured depths by 0.30 eV on average (14% of the gap, against a mark of 10%), mostly by being shallower, and ordered 87% of clearly different pairs rightly. Its charge transition levels missed 12 by 0.29 eV (15%), the screened hybrid's by 0.27 (14%), and both ordered only 55% rightly. HSE06 had the measured type of doping in 24 of 26 cases, and the site, shape or spin in 10 of 14, some of them measured on thicker crystals, and two hosts' ionisation energies missed by 3% on average. Before doubtful measurements were set aside those were 25 of 29, 10 of 15 and, for three hosts, 6%. No formation energy was checked against a measurement. In r²SCAN+rVV10, and mostly in Mo and W dichalcogenides, a cell about twice as large moved formation energies and levels by 0.02 eV on average (under 1% of the mean energy or gap), though a shallow carrier's can move by 0.2. In that functional VASP repeated 49 formation energies to 0.02 eV on average (0.7% of their mean size), and 99 levels to under 0.01 eV (0.3% of the gap). In 59 cases from across this kind, a search with three times the starts found an HSE06 state that was over 0.1 eV lower (4% of a typical gap) at 10 of 195 charges, by up to 0.85 eV, though at none in a Mo or W dichalcogenide.", "definitions": "A defect counts as named while its guests stay near their sites and no other atom leaves its own by most of a bond. Other defects of the same atoms, such as swaps, weren't searched in full. Charge transition levels are thermodynamic, between the lowest shapes and spins found at each charge, and include the weakly screened energy of charging a sheet in vacuum. Of the band gaps, only the screened hybrid's and G₀W₀'s have that energy too, so a level just beyond another method's edge (a negative depth) can be inside a free sheet's gap. The screened hybrid's depths can be a few tenths of an eV too large, as its gap is mostly wider than G₀W₀'s and lacks spin–orbit coupling. A substrate or a dielectric would narrow the gap, and make donors and acceptors shallower. A carrier spreads over the cell if its mean weight on the outer half of the atoms is over 60% of that on all. A charge that is only such a carrier isn't counted, and a method that doesn't hold a charge has no value for its levels. A defect that is positive at mid-gap acts as a donor, and one that is negative as an acceptor, while a neutral one may still be a deep trap. There two charges are given where a level lies within 0.1 eV, and a neutral defect's spread carrier counts as given up. The screening length is 2π times the in-plane polarisability. One-electron levels are Kohn–Sham eigenvalues above that method's valence band, aligned by the far atoms with no charge correction. They're among the ten bands on either side of the last filled one, less those that spread over the cell. Without spin or spin–orbit coupling each holds two electrons. HSE06's solid reservoirs have r²SCAN+rVV10's cells, which are scaled to its own minimum unless they hold layers, chains or molecules. In a limit that is rich in one of the host's elements, the monolayer sets the other's, and no further compound is considered. A method in which the monolayer is unstable against its elements has no such limits. Heights count from the bent sheet, and nearest atoms are in Å from the defect's middle, with z along the normal. Moments are Hirshfeld's. A small v is a vacancy.", "notes": ["N₂_Te(0) has another spin within 0.05 eV in HSE06, so its spin is undecided.", "N₂_Te(-1) has opposed moments in HSE06, which favours them, so it may be a broken-symmetry stand-in for the true spin state. Its largest moment is 0.8 μB there, and 0.6 in r²SCAN+rVV10.", "In HSE06 the level to the charge -2 lies well inside the conduction band, and isn't listed.", "In the screened hybrid the charge +2 is stable over less than 0.15 eV, which is within the method's error."], "host_values": {"lattice_constants_Å": {"HSE06": [3.512], "r²SCAN+rVV10": [3.54], "rev-vdW-DF2": [3.538]}, "bonds_in_HSE06_Å": {"Mo–Te": [2.7]}, "band_gap_eV": {"HSE06": 1.57, "screened hybrid": 1.9, "r²SCAN+rVV10": 1.17, "rev-vdW-DF2": 1.11, "r²SCAN+rVV10 with spin–orbit coupling": 1.04, "G₀W₀ from r²SCAN, on HSE06's structure": 1.67}, "valence_band_from_the_vacuum_eV": {"HSE06": -5.22, "screened hybrid": -5.4, "r²SCAN+rVV10": -5.08, "rev-vdW-DF2": -5.08, "r²SCAN+rVV10 with spin–orbit coupling": -4.95}, "static_screening_length_in_r²SCAN+rVV10_Å": 67.6, "carriers_trapped_by_the_perfect_sheet": {"about": "In the same cells and methods, the sheet with no defect was searched for a pair of holes or of electrons that traps itself, from joined atoms and broken bonds, and in HSE06 for a single carrier, from a few distortions. A positive depth means that they are lower trapped than in the band, and a negative one that the state is metastable. No barrier to trapping was calculated, and none of this was checked against a measurement.", "states": [{"carriers": "an electron", "structure_in_HSE06": "No bond is made or broken. The largest moment is 0.78 μB, on Mo.", "transition": "(0/-1)", "below_the_conduction_band_eV": {"HSE06": -0.06, "screened hybrid": 0.02}}, {"carriers": "two electrons", "structure_in_HSE06": "No bond is made or broken. The largest moment is 0.80 μB, on Mo.", "transition": "(0/-2)", "below_the_conduction_band_eV": {"HSE06": -0.33, "screened hybrid": -0.24}}]}, "formation_energy_eV_per_formula_unit": {"HSE06": -1.0, "r²SCAN+rVV10": -0.66, "rev-vdW-DF2": -0.53}}, "formation_energy_when_neutral_eV": {"from N₂ gas and solid Te (P3_121)": {"HSE06": 3.04, "r²SCAN+rVV10": 2.42, "rev-vdW-DF2": 2.37}, "on the two limits": "They are lower bounds, since a guest's own compounds with the host's elements may form first, which can raise them by several eV.", "Mo-rich, with N from N₂ gas": {"HSE06": 2.54, "r²SCAN+rVV10": 2.09, "rev-vdW-DF2": 2.1}, "Te-rich, with N from N₂ gas": {"HSE06": 3.04, "r²SCAN+rVV10": 2.42, "rev-vdW-DF2": 2.37}}, "charge_with_the_Fermi_level_at_mid_gap": {"HSE06": "0", "screened hybrid": "0", "r²SCAN+rVV10": "0", "rev-vdW-DF2": "0"}, "charges_stable_within_the_gap": {"HSE06": [1, 0, -1], "screened hybrid": [2, 1, 0, -1]}, "charge_transition_levels": [{"transition": "(+2/+1)", "from_the_vacuum_eV": {"HSE06": -5.38, "screened hybrid": -5.39, "r²SCAN+rVV10": -5.38, "rev-vdW-DF2": -5.34, "r²SCAN+rVV10 with spin–orbit coupling": -5.36}, "above_the_valence_band_eV": {"HSE06": -0.17, "screened hybrid": 0.01, "r²SCAN+rVV10": -0.3, "rev-vdW-DF2": -0.26, "r²SCAN+rVV10 with spin–orbit coupling": -0.41}, "below_the_conduction_band_eV": {"HSE06": 1.73, "screened hybrid": 1.9, "r²SCAN+rVV10": 1.47, "rev-vdW-DF2": 1.36, "r²SCAN+rVV10 with spin–orbit coupling": 1.45}}, {"transition": "(+1/0)", "from_the_vacuum_eV": {"HSE06": -4.78, "screened hybrid": -4.75, "r²SCAN+rVV10": -4.79, "rev-vdW-DF2": -4.76, "r²SCAN+rVV10 with spin–orbit coupling": -4.78}, "above_the_valence_band_eV": {"HSE06": 0.43, "screened hybrid": 0.65, "r²SCAN+rVV10": 0.28, "rev-vdW-DF2": 0.32, "r²SCAN+rVV10 with spin–orbit coupling": 0.17}, "below_the_conduction_band_eV": {"HSE06": 1.14, "screened hybrid": 1.25, "r²SCAN+rVV10": 0.89, "rev-vdW-DF2": 0.79, "r²SCAN+rVV10 with spin–orbit coupling": 0.87}}, {"transition": "(0/-1)", "from_the_vacuum_eV": {"HSE06": -4.16, "screened hybrid": -4.08, "r²SCAN+rVV10": -4.13, "rev-vdW-DF2": -4.2, "r²SCAN+rVV10 with spin–orbit coupling": -4.11}, "above_the_valence_band_eV": {"HSE06": 1.06, "screened hybrid": 1.32, "r²SCAN+rVV10": 0.95, "rev-vdW-DF2": 0.88, "r²SCAN+rVV10 with spin–orbit coupling": 0.84}, "below_the_conduction_band_eV": {"HSE06": 0.51, "screened hybrid": 0.59, "r²SCAN+rVV10": 0.23, "rev-vdW-DF2": 0.23, "r²SCAN+rVV10 with spin–orbit coupling": 0.2}}], "agreement_of_the_methods": "HSE06, r²SCAN+rVV10 and rev-vdW-DF2 agree on the sign of the formation energy from the elements, and span 0.67 eV, or 22% of the largest. HSE06, screened hybrid, r²SCAN+rVV10 and rev-vdW-DF2 agree on its charge at mid-gap. From the vacuum, the 4 functionals' (+2/+1) levels span 0.05 eV, or 3% of HSE06's gap. From the vacuum, the 4 functionals' (+1/0) levels span 0.04 eV, or 3% of HSE06's gap. From the vacuum, the 4 functionals' (0/-1) levels span 0.12 eV, or 8% of HSE06's gap.", "states": [{"charge": 2, "method": "HSE06", "net_spin_μB": 0, "structure": "One N lies 0.82 Å inwards and 0.44 Å sideways from a site of Te, with 1 N at 1.19 Å and 3 Mo at 1.91 and 2.37 (×2) Å. One N lies 0.29 Å inwards and 0.62 Å sideways from a site of Te, with 1 N at 1.19 Å and 2 Mo at 2.23 Å.", "Bader_charges_e": ["N -0.64", "N -0.36"], "one_electron_levels_in_the_gap_eV": {"HSE06": ["1.17: empty, 43% on Mo, 37% on Te, 20% on N", "1.23: empty, 69% on Mo, 22% on Te, 9% on N", "1.37: empty, 82% on Mo, 16% on Te", "1.50: empty, 61% on Mo, 34% on Te, 5% on N", "1.53: empty, 64% on Mo, 32% on Te"], "r²SCAN+rVV10 with spin–orbit coupling": ["0.67 (×2): empty", "0.72 (×2): empty", "0.84 (×2): empty", "0.96 (×2): empty"]}, "charge_correction_eV": 2.55, "nearest_atoms": ["N 0.00 -0.53 0.94", "N 0.00 0.53 1.48", "Mo 0.00 -2.14 -0.08", "Mo -1.63 0.92 0.01", "Mo 1.63 0.92 0.01", "Te 0.00 -0.07 -1.95", "Te -1.76 2.98 1.78", "Te 1.76 2.98 1.78", "Te 1.74 -3.15 1.75", "Te -1.74 -3.15 1.75", "Te 3.43 -0.09 1.78", "Te -3.43 -0.09 1.78", "Mo 0.00 3.97 -0.02", "Mo 3.49 -2.12 -0.02", "Mo -3.49 -2.12 -0.02"]}, {"charge": 1, "method": "HSE06", "net_spin_μB": 1, "structure": "One N lies 0.79 Å inwards and 0.12 Å sideways from a site of Te, with 1 N at 1.22 Å and 3 Mo at 2.13 (×2) and 2.18 Å. One N lies 0.18 Å outwards and 0.63 Å sideways from a site of Te, with 1 N at 1.22 Å and 1 Mo at 2.28 Å.", "largest_moments_μB": ["N 0.55", "Mo 0.20", "Mo 0.20", "N 0.09", "Mo -0.06"], "Bader_charges_e": ["N -0.74", "N -0.24"], "one_electron_levels_in_the_gap_eV": {"HSE06": ["1.16: up, empty, 59% on Mo, 30% on Te, 10% on N", "1.20: down, empty, 62% on Mo, 29% on Te, 9% on N", "1.37: down, empty, 47% on Mo, 33% on N, 20% on Te"], "r²SCAN+rVV10 with spin–orbit coupling": ["0.66: empty", "0.70: empty", "0.75: empty"]}, "charge_correction_eV": 0.63, "nearest_atoms": ["N 0.32 -0.19 0.94", "N -0.32 0.19 1.91", "Mo 0.23 -2.04 -0.12", "Mo 1.88 0.81 -0.12", "Mo -1.38 0.79 -0.01", "Te -1.51 2.90 1.74", "Te -3.26 -0.14 1.74", "Te 0.22 -0.13 -2.05", "Te 1.95 2.82 1.74", "Te -1.47 -3.10 1.74", "Te 1.94 -3.10 1.71", "Te 3.65 -0.13 1.72", "Mo 3.71 -2.14 -0.07"], "next_states_found": [{"higher_by_eV": {"HSE06": 0.09}, "net_spin_μB": 1, "structure": "One N lies 0.61 Å inwards and 0.61 Å sideways from a site of Te, with 1 N at 1.20 Å and 2 Mo at 2.04 and 2.26 Å. From it, that site's other neighbours are 1 Mo at 2.93 Å. One N lies 0.61 Å inwards and 0.61 Å sideways from a site of Te, with 1 N at 1.20 Å and 2 Mo at 2.05 and 2.25 Å."}, {"higher_by_eV": {"HSE06": 0.27}, "net_spin_μB": 1, "structure": "One N lies 0.92 Å inwards and 0.45 Å sideways from a site of Te, with 1 N at 1.20 Å and 3 Mo at 1.95, 2.33 and 2.41 Å. One N lies 0.34 Å inwards and 0.61 Å sideways from a site of Te, with 1 N at 1.20 Å and 2 Mo at 2.17 and 2.22 Å."}]}, {"charge": 0, "method": "HSE06", "net_spin_μB": 2, "structure": "One N lies 0.83 Å inwards and 0.23 Å sideways from a site of Te, with 1 N at 1.26 Å and 3 Mo at 2.07 and 2.10 (×2) Å. One N lies 0.15 Å outwards and 0.55 Å sideways from a site of Te, with 1 N at 1.26 Å and 1 Mo at 2.16 Å. Of the host's atoms, these have drawn together: Mo–Mo from 3.51 to 3.15 Å (×2).", "largest_moments_μB": ["N 0.61", "Mo 0.48", "Mo 0.48", "Mo 0.19", "Mo 0.19", "Mo 0.14", "Mo -0.13"], "Bader_charges_e": ["N -0.80", "N -0.32"], "one_electron_levels_in_the_gap_eV": {"HSE06": ["0.23: up, filled, 65% on Mo, 29% on Te, 6% on N", "1.22: down, empty, 68% on Mo, 27% on Te"], "r²SCAN+rVV10 with spin–orbit coupling": ["0.21: filled", "0.73: empty", "0.95: empty"]}, "nearest_atoms": ["N 0.33 -0.19 0.89", "N -0.33 0.19 1.88", "Mo -1.30 0.75 0.03", "Mo 0.21 -2.02 -0.15", "Mo 1.85 0.83 -0.15", "Te 0.19 -0.11 -2.09", "Te -1.65 2.91 1.70", "Te -3.35 -0.03 1.70", "Te 1.89 -3.07 1.70", "Te 3.60 -0.10 1.70", "Te 1.86 2.82 1.73", "Te -1.52 -3.02 1.73", "Mo 3.66 -2.12 -0.09"], "next_states_found": [{"higher_by_eV": {"HSE06": 0.02}, "net_spin_μB": 0, "structure": "One N lies 0.83 Å inwards and 0.23 Å sideways from a site of Te, with 1 N at 1.26 Å and 3 Mo at 2.07 and 2.10 (×2) Å. One N lies 0.15 Å outwards and 0.55 Å sideways from a site of Te, with 1 N at 1.26 Å and 1 Mo at 2.15 Å. Of the host's atoms, these have drawn together: Mo–Mo from 3.51 to 3.15 Å (×2). Its moments are opposed (a broken-symmetry state), so this isn't a true gap between multiplets."}, {"higher_by_eV": {"HSE06": 0.19}, "net_spin_μB": 0, "structure": "One N lies 0.88 Å inwards and 0.74 Å sideways from a site of Te, with 1 N at 1.23 Å and 2 Mo at 2.00 and 2.16 Å. From it, that site's other neighbours are 1 Mo at 2.96 Å. One N lies 0.77 Å inwards and 0.55 Å sideways from a site of Te, with 1 N at 1.23 Å and 2 Mo at 2.03 and 2.08 Å."}]}, {"charge": -1, "method": "HSE06", "net_spin_μB": 1, "structure": "One N lies 0.84 Å inwards and 0.27 Å sideways from a site of Te, with 1 N at 1.27 Å and 3 Mo at 2.04 and 2.10 (×2) Å. One N lies 0.14 Å outwards and 0.51 Å sideways from a site of Te, with 1 N at 1.27 Å and 1 Mo at 2.12 Å. Of the host's atoms, these have drawn together: Mo–Mo from 3.51 to 3.12 Å and Mo–Mo from 3.51 to 3.13 Å.", "largest_moments_μB": ["Mo 0.77", "Mo -0.75", "N 0.59", "Mo 0.17", "Mo 0.14", "Mo 0.08", "N 0.07"], "Bader_charges_e": ["N -0.81", "N -0.35"], "one_electron_levels_in_the_gap_eV": {"HSE06": ["0.36: up, filled, 66% on Mo, 30% on Te", "0.37: down, filled, 66% on Mo, 30% on Te"], "r²SCAN+rVV10 with spin–orbit coupling": ["0.38 (×2): filled", "1.01: empty"]}, "charge_correction_eV": 0.66, "nearest_atoms": ["N 0.34 -0.20 0.88", "N -0.34 0.20 1.88", "Mo -1.27 0.74 0.05", "Mo 0.19 -2.02 -0.15", "Mo 1.84 0.84 -0.15", "Te 0.17 -0.10 -2.10", "Te -1.71 2.92 1.69", "Te -3.39 0.02 1.68", "Te 1.86 -3.05 1.70", "Te 3.57 -0.09 1.70", "Te -1.54 -3.00 1.73", "Te 1.82 2.83 1.73", "Mo 3.64 -2.10 -0.10"], "next_states_found": [{"higher_by_eV": {"HSE06": 0.08}, "net_spin_μB": 1, "structure": "One N lies 0.83 Å inwards and 0.24 Å sideways from a site of Te, with 1 N at 1.26 Å and 3 Mo at 2.05 and 2.10 (×2) Å. One N lies 0.15 Å outwards and 0.54 Å sideways from a site of Te, with 1 N at 1.26 Å and 1 Mo at 2.13 Å. Of the host's atoms, these have drawn together: Mo–Mo from 3.51 to 3.13 Å (×2). Its moments are opposed (a broken-symmetry state), so this isn't a true gap between multiplets."}, {"higher_by_eV": {"HSE06": 0.08}, "net_spin_μB": 3, "structure": "One N lies 0.84 Å inwards and 0.25 Å sideways from a site of Te, with 1 N at 1.27 Å and 3 Mo at 2.05 and 2.10 (×2) Å. One N lies 0.14 Å outwards and 0.54 Å sideways from a site of Te, with 1 N at 1.27 Å and 1 Mo at 2.13 Å. Of the host's atoms, these have drawn together: Mo–Mo from 3.51 to 3.13 Å (×2)."}]}], "lowest_neutral_shapes_of_the_search": [{"method": "r²SCAN+rVV10, roughly, in the small cell", "above_the_lowest_eV": 0.0, "net_spin_μB": 0, "structure": "One N lies 0.75 Å inwards and 0.55 Å sideways from a site of Te, with 1 N at 1.24 Å and 2 Mo at 2.02 and 2.11 Å. From it, that site's other neighbours are 1 Mo at 2.90 Å. One N lies 0.86 Å inwards and 0.75 Å sideways from a site of Te, with 1 N at 1.24 Å and 2 Mo at 2.00 and 2.17 Å."}, {"method": "r²SCAN+rVV10, roughly, in the small cell", "above_the_lowest_eV": 0.01, "net_spin_μB": 2, "structure": "One N lies 0.82 Å inwards and 0.23 Å sideways from a site of Te, with 1 N at 1.26 Å and 3 Mo at 2.09 and 2.12 (×2) Å. One N lies 0.17 Å outwards and 0.55 Å sideways from a site of Te, with 1 N at 1.26 Å and 1 Mo at 2.17 Å. Of the host's atoms, these have drawn together: Mo–Mo from 3.54 to 3.17 Å and Mo–Mo from 3.54 to 3.18 Å."}, {"method": "r²SCAN+rVV10, roughly, in the small cell", "above_the_lowest_eV": 0.03, "net_spin_μB": 0, "structure": "One N lies 0.97 Å inwards and 0.38 Å sideways from a site of Te, with 1 N at 1.27 Å and 3 Mo at 1.98 and 2.07 (×2) Å. One N lies 0.07 Å inwards and 0.51 Å sideways from a site of Te, with 1 N at 1.27 Å and 2 Mo at 2.23 Å. Of the host's atoms, these have drawn together: Mo–Mo from 3.54 to 2.91 Å."}, {"method": "r²SCAN+rVV10, roughly, in the small cell", "above_the_lowest_eV": 0.21, "net_spin_μB": 2, "structure": "One N lies 0.09 Å inwards and 0.56 Å sideways from a site of Te, with 1 N at 1.12 Å and 1 Mo at 2.09 Å. From it, that site's other neighbours are 2 Mo at 3.02 Å. One N lies 0.91 Å outwards and 0.05 Å sideways from a site of Te, with 1 N at 1.12 Å."}], "run_times": ["r²SCAN+rVV10 single point in our DFT code (36 atoms): 14 s on 4 vCPUs (AMD EPYC).", "r²SCAN+rVV10 rough relaxations of the search, up to eight in turn, in our DFT code, 19 runs (37 atoms): 70 to 1,778 s each on 4 vCPUs (AMD EPYC, Intel Xeon).", "relaxations with a learned potential, and not DFT (37 atoms): 5 s on one shared H100.", "relaxations with the learned potential PET-MAD, and not DFT (37 atoms): 67 s on 16 vCPUs (Intel Xeon).", "r²SCAN+rVV10 single point in our DFT code, 7 runs (108 to 109 atoms): 46 to 290 s each on 16 vCPUs (AMD EPYC, Intel Xeon).", "r²SCAN+rVV10 relaxation in our DFT code, 16 runs (109 atoms): 159 to 662 s each on 16 vCPUs (AMD EPYC, Intel Xeon).", "HSE06 single point in our DFT code (108 atoms): 408 s on 16 vCPUs (AMD EPYC).", "HSE06 relaxation in our DFT code, 11 runs (109 atoms): 354 to 10,798 s each on 16 vCPUs (AMD EPYC, Intel Xeon).", "HSE06 relaxation in our DFT code, 4 runs (109 atoms): 25 to 28 s each on one H200.", "HSE06 relaxation in our DFT code, 2 runs (109 atoms): 21 to 35 s each on one H100.", "HSE06 search for a lower electronic state in our DFT code, 6 runs (109 atoms): 74 to 105 s each on one H100.", "r²SCAN+rVV10 search for a lower electronic state in our DFT code, 6 runs (109 atoms): 409 to 2,636 s each on 16 vCPUs (AMD EPYC, Intel Xeon).", "screened hybrid single point in our DFT code (108 atoms): 43 s on one H200.", "screened hybrid single point with a search for a lower electronic state in our DFT code, 5 runs (109 atoms): 60 to 198 s each on one H100.", "rev-vdW-DF2 single point in our DFT code (108 atoms): 52 s on 16 vCPUs (AMD EPYC).", "rev-vdW-DF2 relaxation with a search for a lower electronic state in our DFT code, 5 runs (109 atoms): 149 to 1,244 s each on 16 vCPUs (AMD EPYC, Intel Xeon).", "r²SCAN+rVV10 spin–orbit single point in our DFT code (108 atoms): 17 s on one H100.", "r²SCAN+rVV10 spin–orbit single point with a search for a lower electronic state in our DFT code, 5 runs (109 atoms): 27 to 81 s each on one H100.", "r²SCAN+rVV10 search for a lower electronic state in our DFT code, in which at least one calculation stopped for want of memory (109 atoms): 592 s on 16 vCPUs (Intel Xeon).", "r²SCAN+rVV10 search for a lower electronic state in our DFT code (109 atoms): 41 s on one H100."]}